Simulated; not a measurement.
{"formula": "NaAl(CO3)(OH)2", "space_group": "Imma", "property": "band gap", "method": {"name": "HSE06, without phonons or spin–orbit coupling, but for the values that name the coupling", "program": "dft"}, "notes": ["HSE06's band edges were sought on its k-mesh, at points where the ground state's bands lie at or near their edges, and where its own levels pointed to a narrower gap. So a place that symmetry doesn't fix is usually taken from those bands, and is only rough.", "Coordinates of k are in the reciprocal axes of the conventional cell."], "values": {"band_gap_eV": 7.06, "gap_type": "indirect", "valence_top_at": "near k = (0, 0.01, 0.74)", "conduction_bottom_at": "Γ", "least_direct_gap_eV": 7.26, "least_direct_gap_at": "Γ", "band_gap_with_spin_orbit_eV": 7.06}, "structure": {"cell": {"a": 5.577, "b": 6.731, "c": 10.38}, "sites": [["Na", "4a", 0, 0, 0], ["Al", "4c", 0.25, 0.25, 0.25], ["H", "8h", 0, 0.0502, 0.72], ["C", "4e", 0, 0.25, 0.4983], ["O", "4e", 0, 0.25, 0.6192], ["O", "8h", 0, 0.0677, 0.2246], ["O", "8i", 0.2018, 0.25, 0.4352]], "relaxed_in": "r²SCAN", "starting_structure": "a calculated one from the Materials Project"}, "ground_state": {"method": "r²SCAN", "program": "dft", "energy_above_hull_meV_per_atom": 0, "band_gap_eV": 5.81, "magnetic_order": "none"}, "notes_on_the_results": {"notes": ["Spin–orbit coupling doesn't change the gap in r²SCAN on this structure, and so is taken not to change HSE06's.", "The remaining notes are on the crystal's structure and ground state.", "The crystal's relaxation began in space group Ima2 with 20 atoms in the primitive cell, and ended within 0.03 Å of the higher symmetry of space group Imma."], "on_the_method": {"known_error": "In our tests on 19 crystals other than halides to which it gave over 6 eV, HSE06 missed the measured gap, mostly an edge of absorption, by 0.65 eV on average, and was usually too narrow."}}, "run_times": {"this_property": ["HSE06 single point with band energies (20 atoms, 32 k-points, bands at 4 k-points): 17 s on 16 vCPUs (AMD EPYC).", "r²SCAN+SOC single point with band energies (20 atoms, 48 k-points, with a search for the band edges over many further k-points): 16 s on 16 vCPUs (AMD EPYC).", "Together these used 8.8 vCPU-minutes.", "Of these, the runs added for a study of the band edges with spin–orbit coupling (methods run: r²SCAN+SOC) used 4.3 vCPU-minutes.", "A calculation may also rest on runs that weren't added for it."]}}